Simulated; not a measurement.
{"material": "amorphous SiO₂/largely crystalline HfO₂ with an oxide layer of 50% U and 50% Zr", "family": "dipole layers between amorphous silica and largely crystalline hafnia", "design": {"dopant": "U", "codopant": "Zr", "share": 50}, "added_cations_1e14_per_cm2": {"U": 3.63, "Zr": 3.63}, "method": "Learned potentials made this structure. NEP89 quenched the two films, and PET-MAD relaxed them, and then, with every mass set to 25 u, melted the middle of the stack at 5000 K, held it at 3200 K for 4.5 ps, cooled it to 1400 K in 9 ps and then to 100 K, and relaxed it. r²SCAN at 500 eV (PAW, Γ point, dipole correction) then relaxed it for up to 12 steps, towards 0.12 eV/Å. Atoms tagged 0 stayed where the potentials put them, and those tagged 2 moved as one body. The undoped stacks' and crystalline oxides' values were calculated beforehand in the DFT code, with the same PAW files. A threshold shift is the vacuum step of a blank, which is the same stack with a layer of HfO₂, less this stack's.", "check_against_measurements": "This method missed its check: for six elements, differences between mean shifts were 0.32 V off, where 0.25 was allowed and predicting no change gives 0.44. That supports a large change's direction, and not its size. The other quantities are unchecked. No measured shift was compared for U. No measured shift was compared for Zr.", "limits": "There is no silicon channel, gate metal or fixed charge, and the layer was put at the interface by hand. The potentials have no explicit long-range electrostatics. PET-MAD's energies favour large dipoles more than r²SCAN's do, so it probably exaggerates differences between layers. The slab's free faces can set its gap. The melt's height is fixed by an assumed volume for each oxide, which the added thickness mostly repeats.", "note": "This is one small glass. Its step scatters from glass to glass by 0.6 to 1.2 V, depending on the layer, so only the mean of many is a prediction. A state's shares are as the DFT code divides it among the atoms, and another division would give other shares.", "zero_of_the_shifts": "The blank only adds HfO₂ to HfO₂, which should shift nothing, yet its vacuum step lies 0.26 ± 0.05 V from that of the stack with no layer, for an unknown cause. So the zero of these shifts is unsure by about that much, and those from the blank were mostly more negative than the measured ones. This layer's mean shift is negative from the blank and positive from the stack with no layer, so the calculation doesn't show which way it moves a threshold.", "threshold_shift_of_all_cells_V": {"mean": -0.184, "standard_error": 0.067, "cells": 123, "mean_from_the_stack_with_no_layer": 0.084}, "r2SCAN": {"vacuum_step_hafnia_less_silica_eV": -2.058, "slab_gap_eV": 1.951, "highest_filled_state_shares": {"Si": 0.01, "O": 0.91, "Hf": 0.02, "U": 0.07, "Zr": 0.01}, "lowest_empty_state_shares": {"Si": 0.0, "O": 0.11, "Hf": 0.0, "U": 0.88, "Zr": 0.0}, "threshold_shift_V": 0.515, "largest_force_left_eV_per_angstrom": 0.847, "dopants": {"U": {"effective_coordination_number": 4.05, "oxygen_bond_angstrom": 2.0, "share_of_its_oxygens_on_Si": 0.24, "share_of_its_oxygens_on_Hf": 0.41}, "Zr": {"effective_coordination_number": 6.06, "oxygen_bond_angstrom": 2.128, "share_of_its_oxygens_on_Si": 0.14, "share_of_its_oxygens_on_Hf": 0.73}}, "Si_O_Si_bridges": 43, "oxygens_on_one_Si": 10, "O_O_bonds": 0}, "structure_from_the_learned_potentials": {"cell_angstrom": [10.5, 10.5, 30.0], "elements": "Si O Si Si Si O O O O Si O O Si O O O O O Si O O Si O O Si Si O Si O Si O O O O Si O O Si O Si O O O Si Si O Si Si Si O Si O O O Si O O O O O O O O Si O O O O O Si O O Hf O Hf O O O O O O Hf O O O Hf Hf O Hf O O Hf Hf Hf O O Hf O Hf O O Hf Hf Hf O Hf O O O Hf O O Hf Hf Hf O O O O O O Hf O O Hf O O O O O O O O O O Hf O O Hf Hf O O O O U U Zr Zr O U O O O O O O O O O O Zr U O O O O Zr O O O O O", "tags": "0000100111000100000111001101100111011011100001101100001110011011110010002212121222122121222221112111211221222211221221211221112222211111121111111111111111111111111111111111", "positions_angstrom": [[8.664, 9.329, 6.315], [10.185, 8.838, 6.254], [7.684, 6.596, 6.168], [7.259, 2.282, 8.594], [4.937, 9.924, 17.389], [2.057, 10.131, 6.236], [5.978, 1.662, 7.8], [1.385, 7.424, 10.829], [6.336, 5.244, 16.774], [2.817, 2.393, 9.167], [9.453, 3.037, 5.321], [3.985, 9.291, 7.711], [4.941, 5.082, 6.341], [8.0, 1.324, 12.576], [10.035, 4.465, 7.57], [1.264, 8.725, 8.299], [8.048, 9.364, 7.835], [1.68, 3.224, 8.367], [7.469, 8.053, 8.634], [1.425, 10.032, 10.597], [3.677, 7.267, 9.567], [7.614, 10.268, 12.993], [6.226, 5.941, 5.825], [8.746, 0.332, 5.704], [5.306, 4.382, 9.249], [4.199, 6.444, 10.888], [8.416, 2.32, 7.478], [8.718, 2.184, 11.344], [4.174, 3.23, 9.426], [5.539, 1.998, 6.254], [4.389, 0.881, 5.984], [2.979, 5.498, 11.345], [9.822, 8.569, 10.093], [7.843, 1.737, 10.008], [3.386, 0.126, 7.025], [2.25, 2.0, 10.621], [0.63, 5.028, 10.012], [2.026, 5.938, 6.188], [3.733, 9.95, 12.725], [4.838, 9.186, 11.832], [6.772, 3.773, 9.014], [6.88, 1.986, 5.331], [7.811, 8.13, 5.566], [4.512, 8.522, 9.012], [0.859, 4.606, 8.484], [10.18, 1.525, 11.055], [1.182, 0.988, 11.272], [1.22, 8.806, 6.678], [1.405, 5.839, 11.199], [5.374, 5.399, 10.502], [9.922, 4.499, 5.941], [8.8, 5.603, 5.546], [1.813, 5.718, 7.789], [5.887, 7.891, 8.493], [8.769, 8.12, 11.255], [0.759, 5.37, 12.586], [4.852, 0.397, 16.101], [4.932, 5.23, 7.944], [3.539, 5.602, 5.722], [8.796, 3.672, 11.926], [1.486, 0.927, 12.878], [0.9, 5.006, 5.425], [4.688, 9.565, 10.254], [0.909, 8.668, 9.897], [7.499, 8.086, 10.253], [8.75, 9.288, 12.397], [4.967, 3.49, 6.03], [1.839, 7.519, 5.935], [0.853, 8.507, 17.232], [8.409, 1.913, 5.907], [7.998, 6.759, 7.782], [3.024, 1.074, 8.269], [6.214, 5.216, 23.153], [7.325, 3.467, 22.863], [4.688, 10.28, 20.549], [10.047, 10.464, 22.665], [0.616, 1.75, 20.914], [7.656, 1.718, 24.677], [3.098, 2.151, 15.148], [4.847, 1.714, 24.629], [10.046, 3.46, 22.661], [3.549, 10.464, 24.252], [3.602, 8.434, 20.367], [2.077, 10.463, 22.86], [7.327, 10.469, 22.863], [2.005, 8.624, 19.048], [0.962, 1.714, 23.142], [2.944, 3.32, 19.869], [0.964, 8.714, 23.145], [2.405, 8.715, 24.675], [2.404, 1.716, 24.668], [8.801, 3.464, 24.25], [0.964, 5.213, 23.143], [9.832, 3.489, 20.56], [2.945, 0.515, 20.309], [6.613, 2.166, 17.013], [6.214, 8.718, 23.151], [8.56, 0.139, 18.628], [9.96, 6.9, 20.491], [8.672, 5.184, 20.372], [4.798, 10.467, 22.669], [5.042, 7.006, 20.571], [10.209, 3.446, 17.117], [8.801, 10.466, 24.252], [7.658, 5.215, 24.679], [1.879, 1.734, 19.185], [10.099, 1.715, 24.621], [4.848, 5.215, 24.628], [2.076, 6.964, 22.861], [6.211, 1.717, 23.152], [8.7, 8.706, 20.334], [5.847, 0.026, 18.736], [3.55, 6.963, 24.253], [3.547, 3.464, 24.252], [9.75, 10.427, 20.526], [10.044, 6.963, 22.661], [4.848, 8.714, 24.625], [0.718, 8.681, 20.963], [2.404, 5.214, 24.674], [4.423, 6.385, 15.072], [5.738, 1.686, 20.837], [8.804, 6.964, 24.253], [7.658, 8.72, 24.678], [0.67, 10.315, 19.009], [4.779, 3.706, 20.563], [0.654, 3.637, 18.969], [4.796, 6.964, 22.668], [10.099, 5.212, 24.618], [4.796, 3.464, 22.67], [2.076, 3.466, 22.856], [10.1, 8.709, 24.621], [6.007, 5.244, 21.14], [8.841, 6.98, 18.56], [6.22, 6.828, 18.892], [0.986, 6.781, 19.154], [7.679, 8.68, 18.41], [0.611, 5.156, 21.092], [7.326, 6.968, 22.868], [10.301, 10.293, 17.069], [7.189, 1.756, 19.133], [8.537, 1.675, 20.712], [8.842, 8.816, 16.824], [5.953, 2.772, 14.568], [3.211, 7.008, 17.992], [4.534, 2.528, 16.363], [7.727, 2.127, 15.029], [10.154, 6.789, 16.738], [7.596, 5.139, 18.555], [3.488, 9.647, 18.012], [2.487, 10.391, 14.329], [0.836, 1.704, 17.392], [3.726, 4.509, 17.344], [3.099, 8.942, 15.224], [6.182, 3.602, 19.128], [8.964, 3.724, 14.761], [8.722, 3.126, 18.637], [6.049, 8.764, 21.056], [7.507, 0.033, 14.583], [0.952, 5.095, 16.922], [9.748, 6.476, 14.874], [9.439, 5.264, 13.238], [4.788, 6.451, 16.858], [9.209, 1.566, 16.177], [3.651, 1.886, 17.95], [8.922, 5.047, 17.081], [3.718, 5.553, 20.145], [2.252, 5.084, 18.757], [4.711, 7.558, 11.953], [5.898, 8.634, 17.106], [0.762, 10.447, 15.292], [6.24, 9.745, 12.373], [8.88, 6.716, 12.002]]}, "structure_after_r2SCAN": {"cell_angstrom": [10.5, 10.5, 30.0], "elements": "Si O Si Si Si O O O O Si O O Si O O O O O Si O O Si O O Si Si O Si O Si O O O O Si O O Si O Si O O O Si Si O Si Si Si O Si O O O Si O O O O O O O O Si O O O O O Si O O Hf O Hf O O O O O O Hf O O O Hf Hf O Hf O O Hf Hf Hf O O Hf O Hf O O Hf Hf Hf O Hf O O O Hf O O Hf Hf Hf O O O O O O Hf O O Hf O O O O O O O O O O Hf O O Hf Hf O O O O U U Zr Zr O U O O O O O O O O O O Zr U O O O O Zr O O O O O", "tags": "0000100111000100000111001101100111011011100001101100001110011011110010002212121222122121222221112111211221222211221221211221112222211111121111111111111111111111111111111111", "positions_angstrom": [[8.664, 9.329, 6.315], [10.185, 8.838, 6.254], [7.684, 6.596, 6.168], [7.259, 2.282, 8.594], [4.522, 9.57, 17.039], [2.057, 10.131, 6.236], [5.978, 1.662, 7.8], [1.38, 7.39, 10.874], [5.718, 4.626, 16.447], [2.818, 2.391, 9.159], [9.453, 3.037, 5.321], [3.985, 9.291, 7.711], [4.941, 5.082, 6.341], [8.031, 1.069, 12.51], [10.035, 4.465, 7.57], [1.264, 8.725, 8.299], [8.048, 9.364, 7.835], [1.68, 3.224, 8.367], [7.469, 8.053, 8.634], [1.409, 9.97, 10.601], [3.663, 7.257, 9.544], [7.618, 10.01, 12.892], [6.226, 5.941, 5.825], [8.746, 0.332, 5.704], [5.308, 4.375, 9.245], [4.152, 6.415, 10.859], [8.416, 2.32, 7.478], [8.68, 1.988, 11.276], [4.178, 3.22, 9.428], [5.539, 1.998, 6.254], [4.389, 0.881, 5.984], [2.949, 5.443, 11.302], [9.825, 8.444, 10.028], [7.776, 1.605, 9.97], [3.386, 0.126, 7.025], [2.234, 1.97, 10.603], [0.591, 5.018, 10.009], [2.026, 5.938, 6.188], [3.71, 9.974, 12.711], [4.763, 9.145, 11.812], [6.784, 3.76, 9.055], [6.88, 1.986, 5.331], [7.811, 8.13, 5.566], [4.512, 8.522, 9.012], [0.859, 4.606, 8.484], [10.16, 1.428, 10.95], [1.174, 0.94, 11.228], [1.22, 8.806, 6.678], [1.377, 5.792, 11.209], [5.355, 5.397, 10.501], [9.922, 4.499, 5.941], [8.8, 5.603, 5.546], [1.813, 5.718, 7.789], [5.887, 7.891, 8.493], [8.797, 7.93, 11.179], [0.741, 5.254, 12.587], [4.38, 0.117, 15.808], [4.932, 5.23, 7.944], [3.539, 5.602, 5.722], [8.665, 3.467, 11.867], [1.421, 0.91, 12.836], [0.9, 5.006, 5.425], [4.618, 9.559, 10.252], [0.915, 8.608, 9.885], [7.49, 8.034, 10.249], [8.775, 9.021, 12.395], [4.967, 3.49, 6.03], [1.839, 7.519, 5.935], [0.522, 8.128, 16.886], [8.409, 1.913, 5.907], [7.998, 6.759, 7.782], [3.024, 1.074, 8.269], [5.733, 4.802, 22.781], [6.845, 3.052, 22.491], [4.203, 9.849, 20.215], [9.566, 10.05, 22.293], [0.16, 1.312, 20.546], [7.176, 1.303, 24.305], [2.974, 2.135, 14.998], [4.367, 1.299, 24.257], [9.565, 3.045, 22.289], [3.069, 10.049, 23.88], [3.059, 8.046, 20.183], [1.597, 10.048, 22.488], [6.846, 10.054, 22.491], [1.562, 8.318, 18.772], [0.481, 1.299, 22.77], [2.414, 2.856, 19.657], [0.483, 8.299, 22.773], [1.925, 8.3, 24.303], [1.924, 1.302, 24.296], [8.321, 3.049, 23.878], [0.483, 4.798, 22.771], [9.343, 3.049, 20.198], [2.4, -0.099, 19.787], [6.29, 1.702, 16.719], [5.734, 8.303, 22.779], [8.048, -0.22, 18.377], [9.344, 6.556, 20.155], [8.217, 4.789, 20.035], [4.317, 10.052, 22.297], [4.426, 6.565, 20.208], [9.907, 3.138, 16.699], [8.32, 10.052, 23.88], [7.178, 4.8, 24.307], [1.456, 1.33, 18.777], [9.619, 1.3, 24.249], [4.367, 4.801, 24.256], [1.595, 6.549, 22.489], [5.731, 1.302, 22.78], [8.224, 8.325, 20.0], [5.387, -0.377, 18.416], [3.07, 6.548, 23.881], [3.067, 3.049, 23.88], [9.32, 10.057, 20.17], [9.564, 6.548, 22.289], [4.367, 8.299, 24.253], [0.224, 8.346, 20.607], [1.924, 4.799, 24.302], [3.671, 5.883, 14.988], [5.246, 1.266, 20.523], [8.323, 6.55, 23.881], [7.177, 8.306, 24.306], [0.169, 9.988, 18.579], [4.264, 3.276, 20.224], [0.175, 3.157, 18.64], [4.316, 6.55, 22.296], [9.619, 4.798, 24.246], [4.316, 3.05, 22.298], [1.596, 3.051, 22.484], [9.619, 8.295, 24.249], [5.531, 4.832, 20.731], [8.161, 6.596, 18.233], [5.5, 6.258, 18.45], [0.312, 6.478, 18.8], [7.225, 8.416, 18.05], [0.225, 4.742, 20.653], [6.845, 6.553, 22.496], [9.997, 9.898, 16.598], [6.744, 1.342, 18.884], [8.071, 1.291, 20.459], [8.502, 8.47, 16.557], [5.818, 2.519, 14.293], [2.73, 6.547, 18.036], [4.304, 2.444, 16.32], [7.487, 1.865, 14.826], [9.728, 6.472, 16.596], [7.094, 4.668, 18.213], [3.092, 9.138, 17.604], [2.408, 10.34, 14.288], [0.604, 1.378, 16.904], [3.28, 4.139, 17.286], [2.727, 8.645, 14.83], [5.6, 3.128, 18.703], [9.066, 3.311, 14.632], [8.189, 2.751, 18.387], [5.542, 8.306, 20.633], [7.416, -0.244, 14.474], [0.57, 4.784, 16.721], [9.371, 6.18, 14.723], [9.381, 5.021, 13.082], [4.246, 6.059, 16.662], [8.815, 1.221, 16.051], [3.363, 1.508, 17.761], [8.496, 4.634, 16.823], [3.1, 5.069, 20.139], [1.602, 4.752, 18.777], [4.593, 7.527, 11.96], [5.512, 8.285, 16.752], [0.48, 10.01, 14.892], [6.231, 9.587, 12.264], [8.908, 6.476, 11.816]]}, "run_times": ["melt and quench of 2 cells with the learned potential PET-MAD, 64 runs (172 atoms): 4,223 to 6,069 s each on 4 vCPUs (AMD EPYC).", "r²SCAN relaxation, 127 runs (172 atoms): 439 to 5,403 s each on 16 vCPUs (AMD EPYC, Intel Xeon).", "HSE06 single point, 4 runs (172 atoms): 706 to 1,193 s each on 16 vCPUs (AMD EPYC, Intel Xeon)."]}